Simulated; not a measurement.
{"formula": "Mg8Cu2Au", "space_group": "C2/m", "property": "orbital make-up of the electronic states", "method": {"name": "r²SCAN, with Löwdin's projections of the states", "program": "our DFT code", "known_error": "In our tests on 61 crystals, our DFT code and VASP agreed within 0.05 eV on a centre and 1 point on a share nine times in ten, but another choice of orbitals often changes a share by 10 to 60% of itself, and typically moves a centre by 0.1 eV, or by 0.3 for an early metal's d and 0.7 for a metal's p."}, "notes": ["Our DFT code projects the states on free atoms' orbitals, made orthogonal by Löwdin's method, and our own script averages over energy, so counts and shares are approximate.", "A shell's centre is the mean energy of the middle 80% of its filled states, over all its element's atoms, and its marks are the means around their 10% and 90% points. Its count includes its share of the bonds, so a formally empty shell has one too.", "Energies are from the Fermi level, and states are counted down to −12 eV. A shell may have gaps between its marks, so its centre is a mean and needn't be a level. Weight in a distant band can pull a mark far out, and the centre too.", "Densities of states are of both spins, and are converged to about 5%, except beside narrow peaks and in dips. Those at the Fermi level are averaged over about 0.1 eV, so beside a steep edge they take in its tail.", "These states are calculated without spin–orbit coupling, which would split Au 5d."], "caution": "Some of these results are doubtful; see the notes after them.", "structure": {"cell": {"a": 15.239, "b": 4.515, "c": 6.549, "beta": 112.79}, "sites": [["Mg", "4i", 0.1027, 0, 0.452], ["Mg", "4i", 0.1709, 0, 0.9412], ["Mg", "4i", 0.3107, 0, 0.7229], ["Mg", "4i", 0.4751, 0, 0.2305], ["Cu", "4i", 0.3197, 0, 0.3239], ["Au", "2a", 0, 0, 0]], "relaxed_in": "r²SCAN", "starting_structure": "a calculated one from the Alexandria database"}, "values": {"filled_shells": {"Cu 3d": {"electrons_per_atom": 9.9, "centre_eV": -3.25, "lower_mark_eV": -3.6, "upper_mark_eV": -2.9}, "Au 5d": {"electrons_per_atom": 9.8, "centre_eV": -5.25, "lower_mark_eV": -5.6, "upper_mark_eV": -4.6}}, "states_at_the_fermi_level_per_eV_per_atom": 0.33, "mean_states_per_eV_per_atom_in_ranges_from_the_fermi_level": {"−1.5 to 0 eV": 0.34, "−0.3 to 0 eV": 0.32, "0 to 0.3 eV": 0.31, "0 to 1.5 eV": 0.31}, "shares_at_the_fermi_level_percent": {"Cu 3d": 2, "Au 5d": 1, "the rest": 97}, "states_at_the_fermi_level_per_eV_per_atom_of_its_element": {"Cu 3d": 0.042, "Au 5d": 0.035}}, "ground_state": {"method": "r²SCAN", "program": "our DFT code", "energy_above_hull_meV_per_atom": 58, "magnetic_order": "none"}, "notes_on_the_results": {"notes": ["Within 1.5 eV of the Fermi level the density of states, per eV and atom and averaged over about 0.1 eV, is highest (0.37) at −0.65 eV. Within 1.5 eV of the Fermi level it is lowest (0.28) at +1.05 eV.", "The rest of the states lies in shells that aren't named, such as most elements' outer s, or in no orbital, as between the atoms. At the Fermi level it is so large that the named shells are a poor description. Most metals' empty p shells aren't projected on, so their neighbours' counts and shares take in part of that weight."]}, "run_times": {"this_property": ["Our DFT code, r²SCAN single point with density of states (11 atoms, 384 k-points, 2,475-point k-mesh for the density of states): 54 s on 16 vCPUs (AMD EPYC)."]}}